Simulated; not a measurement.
{"series": "Atoms on a site of Se, beside a vacancy on a site of Se in the same plane of atoms, in monolayer SnSe₂", "what_changes": "what is put in", "about": "These values are gathered from the members' own records, and the series may have further members that aren't given here. A pair of members is compared in the methods that have both. The methods disagree on it if two put it in opposite orders, each by more than any stated margin, and it's otherwise too close to tell if one is within that margin. Signs are counted likewise. A percentage is null where the mean size is within the margin. Agreement between methods doesn't show that they're right.", "quantities": [{"quantity": "the neutral defect's formation energy, with every element from its own phase, in eV", "methods_and_checks": ["Plane-wave DFT, of single defects or pairs in free-standing monolayers, in cells of 72 to 252 sites at Γ, with no spin–orbit coupling. Each charge's lowest shape and spin was searched for, and charged cells are corrected to a lone defect. HSE06, r²SCAN+rVV10 and rev-vdW-DF2 are relaxed on their own lattices. The screened hybrid, whose exact exchange follows the sheet's screening, is a single point on HSE06's structure. X_Y is X on a site of Y, v a vacancy, ad an adatom and i an interstitial. The levels missed their lab check, by about 15% of the gap against 12 that were measured on substrates, and ordered those no better than chance. HSE06's type of doping was right in 24 of 26 cases. No formation energy was checked against a measurement."], "members": [{"member": "v_Se–v_Se", "note": "The defect overlaps its images, so this value depends on the cell's size. In r²SCAN+rVV10 it moves by +0.49 eV from Γ to the zone's boundary. In r²SCAN+rVV10 and rev-vdW-DF2 a carrier spreads over the cell, unlike in HSE06.", "HSE06": 2.38, "r²SCAN+rVV10": 2.64, "rev-vdW-DF2": 1.51}, {"member": "Sn_Se–v_Se", "note": "The defect overlaps its images, so this value depends on the cell's size. In r²SCAN+rVV10 it moves by +0.21 eV from Γ to the zone's boundary. In rev-vdW-DF2 a carrier spreads over the cell, unlike in HSE06.", "HSE06": 2.13, "r²SCAN+rVV10": 2.42, "rev-vdW-DF2": 1.13}], "agreement": {"margin": 0.1, "all methods": {"on_each_member's_sign": {"agree": 2, "disagree": 0}, "on_each_pair's_order": {"agree": 1, "disagree": 0}}, "r²SCAN+rVV10 against HSE06": {"on_each_member's_sign": {"agree": 2, "disagree": 0}, "on_each_pair's_order": {"agree": 1, "disagree": 0}, "mean_difference": 0.275, "mean_absolute_difference_as_percent_of_the_mean_size": 12.2, "mean_absolute_difference_in_changes_between_members_as_percent_of_their_mean_size": 12.0}, "rev-vdW-DF2 against HSE06": {"on_each_member's_sign": {"agree": 2, "disagree": 0}, "on_each_pair's_order": {"agree": 1, "disagree": 0}, "mean_difference": -0.935, "mean_absolute_difference_as_percent_of_the_mean_size": 41.5, "mean_absolute_difference_in_changes_between_members_as_percent_of_their_mean_size": 52.0}}}, {"quantity": "the (+1/0) level, in eV above the middle of each method's own gap", "methods_and_checks": ["Plane-wave DFT, of single defects or pairs in free-standing monolayers, in cells of 72 to 252 sites at Γ, with no spin–orbit coupling. Each charge's lowest shape and spin was searched for, and charged cells are corrected to a lone defect. HSE06, r²SCAN+rVV10 and rev-vdW-DF2 are relaxed on their own lattices. The screened hybrid, whose exact exchange follows the sheet's screening, is a single point on HSE06's structure. X_Y is X on a site of Y, v a vacancy, ad an adatom and i an interstitial. The levels missed their lab check, by about 15% of the gap against 12 that were measured on substrates, and ordered those no better than chance. HSE06's type of doping was right in 24 of 26 cases. No formation energy was checked against a measurement."], "members": [{"member": "v_Se–v_Se", "note": "HSE06's gap is 1.52 eV. A carrier spreads over the cell at one of the two charges, so this value depends on the cell's size. In r²SCAN+rVV10 it moves by +0.27 eV from Γ to the zone's boundary.", "HSE06": 0.25, "screened hybrid": 0.21, "r²SCAN+rVV10": 0.19, "rev-vdW-DF2": 0.0}, {"member": "Sn_Se–v_Se", "note": "HSE06's gap is 1.52 eV. In r²SCAN+rVV10, rev-vdW-DF2 and r²SCAN+rVV10 with spin–orbit coupling a carrier spreads over the cell, unlike in HSE06.", "HSE06": 0.14, "screened hybrid": 0.18, "r²SCAN+rVV10": 0.12, "rev-vdW-DF2": -0.01}], "agreement": {"margin": 0.1, "all methods": {"on_each_member's_sign": {"agree": 0, "disagree": 0, "too_close_to_tell": 2}, "on_each_pair's_order": {"agree": 0, "disagree": 0, "too_close_to_tell": 1}}, "screened hybrid against HSE06": {"on_each_member's_sign": {"agree": 2, "disagree": 0}, "on_each_pair's_order": {"agree": 0, "disagree": 0, "too_close_to_tell": 1}, "mean_difference": 0.0, "mean_absolute_difference_as_percent_of_the_mean_size": 20.5, "mean_absolute_difference_in_changes_between_members_as_percent_of_their_mean_size": 72.7}, "r²SCAN+rVV10 against HSE06": {"on_each_member's_sign": {"agree": 2, "disagree": 0}, "on_each_pair's_order": {"agree": 0, "disagree": 0, "too_close_to_tell": 1}, "mean_difference": -0.04, "mean_absolute_difference_as_percent_of_the_mean_size": 20.5, "mean_absolute_difference_in_changes_between_members_as_percent_of_their_mean_size": 36.4}, "rev-vdW-DF2 against HSE06": {"on_each_member's_sign": {"agree": 0, "disagree": 0, "too_close_to_tell": 2}, "on_each_pair's_order": {"agree": 0, "disagree": 0, "too_close_to_tell": 1}, "mean_difference": -0.2, "mean_absolute_difference_as_percent_of_the_mean_size": 102.6, "mean_absolute_difference_in_changes_between_members_as_percent_of_their_mean_size": 90.9}}}, {"quantity": "the (0/-1) level, in eV above the middle of each method's own gap", "methods_and_checks": ["Plane-wave DFT, of single defects or pairs in free-standing monolayers, in cells of 72 to 252 sites at Γ, with no spin–orbit coupling. Each charge's lowest shape and spin was searched for, and charged cells are corrected to a lone defect. HSE06, r²SCAN+rVV10 and rev-vdW-DF2 are relaxed on their own lattices. The screened hybrid, whose exact exchange follows the sheet's screening, is a single point on HSE06's structure. X_Y is X on a site of Y, v a vacancy, ad an adatom and i an interstitial. The levels missed their lab check, by about 15% of the gap against 12 that were measured on substrates, and ordered those no better than chance. HSE06's type of doping was right in 24 of 26 cases. No formation energy was checked against a measurement."], "members": [{"member": "v_Se–v_Se", "note": "HSE06's gap is 1.52 eV.", "HSE06": 1.04, "screened hybrid": 1.02}, {"member": "Sn_Se–v_Se", "note": "HSE06's gap is 1.52 eV. At the charge -1, r²SCAN+rVV10 has another shape or spin than HSE06, and rev-vdW-DF2 starts from that.", "HSE06": 0.97, "screened hybrid": 0.91, "r²SCAN+rVV10": 0.87}], "agreement": {"margin": 0.1, "all methods": {"on_each_member's_sign": {"agree": 2, "disagree": 0}, "on_each_pair's_order": {"agree": 0, "disagree": 0, "too_close_to_tell": 1}}, "screened hybrid against HSE06": {"on_each_member's_sign": {"agree": 2, "disagree": 0}, "on_each_pair's_order": {"agree": 0, "disagree": 0, "too_close_to_tell": 1}, "mean_difference": -0.04, "mean_absolute_difference_as_percent_of_the_mean_size": 4.0, "mean_absolute_difference_in_changes_between_members_as_percent_of_their_mean_size": null}}}]}